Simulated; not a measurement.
{"formula": "C16H13NO3S2", "space_group": "P2_1", "property": "electric field gradients and quadrupole couplings", "method": {"name": "r²SCAN+rVV10", "program": "dft", "known_error": "In our tests on 74 crystals, 83 quadrupole couplings of various elements lay typically 10% from the measured ones, and within 25% four times in five, though small ones can be far off."}, "notes": ["The gradients are for atoms at rest. Vzz is the tensor's principal value of largest size. A coupling is the size of eQVzz/h, for the isotope's tabulated quadrupole moment Q (Stone, IAEA, INDC(NDS)-0833, 2021). A site's number counts its element's sites in the structure's order.", "Our tests had no ²H, and no ¹⁴N in a molecule. Where water or a CH₃, NH₃ or NH₄ group turns, a measured coupling is an average, and can be far smaller.", "The remaining notes are on the crystal's structure and ground state.", "In a crystal of molecules, the gap in r²SCAN+rVV10 was typically 35 to 45% narrower than by G₀W₀ in our tests."], "caution": "Some of these results are doubtful; see the notes after them.", "structure": {"cell": {"a": 10.339, "b": 5.606, "c": 12.376, "beta": 105.2}, "sites": [["C", "2a", 0.011, 0.0069, 0.1634], ["C", "2a", 0.0216, 0.3265, 0.9152], ["C", "2a", 0.0878, 0.6684, 0.8248], ["C", "2a", 0.1531, 0.3026, 0.9815], ["C", "2a", 0.1789, 0.0393, 0.7296], ["C", "2a", 0.22, 0.6485, 0.8921], ["C", "2a", 0.2508, 0.4611, 0.9697], ["C", "2a", 0.3002, 0, 0.801], ["C", "2a", 0.3004, 0.7216, 0.3687], ["C", "2a", 0.3147, 0.672, 0.2621], ["C", "2a", 0.3249, 1, 0.5328], ["C", "2a", 0.3297, 0.8079, 0.8826], ["C", "2a", 0.344, 0.9397, 0.4196], ["C", "2a", 0.3734, 0.8385, 0.2061], ["C", "2a", 0.4015, 0.1063, 0.3626], ["C", "2a", 0.4168, 0.0565, 0.2567], ["H", "2a", 0.0554, 0.702, 0.076], ["H", "2a", 0.1122, 0.0222, 0.2169], ["H", "2a", 0.1141, 0.0216, 0.4757], ["H", "2a", 0.1792, 0.1575, 0.0411], ["H", "2a", 0.255, 0.5914, 0.4124], ["H", "2a", 0.28, 0.5026, 0.2227], ["H", "2a", 0.3282, 0.8381, 0.5831], ["H", "2a", 0.3545, 0.4409, 0.0173], ["H", "2a", 0.383, 0.117, 0.7985], ["H", "2a", 0.3866, 0.7997, 0.1237], ["H", "2a", 0.4029, 0.1228, 0.5774], ["H", "2a", 0.434, 0.2763, 0.4022], ["H", "2a", 0.4628, 0.1852, 0.213], ["O", "2a", 0.0217, 0.3186, 0.5873], ["O", "2a", 0.2623, 0.4371, 0.6618], ["O", "2a", 0.4449, 0.7783, 0.9414], ["N", "2a", 0.1946, 0.1216, 0.5172], ["S", "2a", 0.0343, 0.8828, 0.721], ["S", "2a", 0.1621, 0.2582, 0.6223]], "relaxed_in": "r²SCAN+rVV10", "starting_structure": "a measured one from the Crystallography Open Database"}, "values": {"sites": {"C1": {"Vzz_1e21_V_per_m2": 2.46, "asymmetry": 0.32}, "C2": {"Vzz_1e21_V_per_m2": 3.37, "asymmetry": 0.05}, "C3": {"Vzz_1e21_V_per_m2": -2.71, "asymmetry": 0.26}, "C4": {"Vzz_1e21_V_per_m2": 3.07, "asymmetry": 0.13}, "C5": {"Vzz_1e21_V_per_m2": -2.14, "asymmetry": 0.19}, "C6": {"Vzz_1e21_V_per_m2": 2.17, "asymmetry": 0.34}, "C7": {"Vzz_1e21_V_per_m2": 3.72, "asymmetry": 0.28}, "C8": {"Vzz_1e21_V_per_m2": 2.51, "asymmetry": 0.1}, "C9": {"Vzz_1e21_V_per_m2": 2.89, "asymmetry": 0.14}, "C10": {"Vzz_1e21_V_per_m2": 3.03, "asymmetry": 0.12}, "C11": {"Vzz_1e21_V_per_m2": 3.4, "asymmetry": 0.33}, "C12": {"Vzz_1e21_V_per_m2": 3.94, "asymmetry": 0.13}, "C13": {"Vzz_1e21_V_per_m2": 2.54, "asymmetry": 0.56}, "C14": {"Vzz_1e21_V_per_m2": 3.21, "asymmetry": 0.02}, "C15": {"Vzz_1e21_V_per_m2": 2.94, "asymmetry": 0.19}, "C16": {"Vzz_1e21_V_per_m2": 3.3, "asymmetry": 0.02}, "H1": {"Vzz_1e21_V_per_m2": 2.84, "asymmetry": 0.05, "isotope": "2H", "quadrupole_coupling_size_MHz": 0.196, "highest_NQR_line_MHz": 0.15}, "H2": {"Vzz_1e21_V_per_m2": 2.81, "asymmetry": 0.08, "isotope": "2H", "quadrupole_coupling_size_MHz": 0.194, "highest_NQR_line_MHz": 0.15}, "H3": {"Vzz_1e21_V_per_m2": 3.06, "asymmetry": 0.19, "isotope": "2H", "quadrupole_coupling_size_MHz": 0.211, "highest_NQR_line_MHz": 0.169}, "H4": {"Vzz_1e21_V_per_m2": 2.87, "asymmetry": 0.05, "isotope": "2H", "quadrupole_coupling_size_MHz": 0.198, "highest_NQR_line_MHz": 0.151}, "H5": {"Vzz_1e21_V_per_m2": 2.81, "asymmetry": 0.07, "isotope": "2H", "quadrupole_coupling_size_MHz": 0.195, "highest_NQR_line_MHz": 0.149}, "H6": {"Vzz_1e21_V_per_m2": 2.87, "asymmetry": 0.05, "isotope": "2H", "quadrupole_coupling_size_MHz": 0.198, "highest_NQR_line_MHz": 0.152}, "H7": {"Vzz_1e21_V_per_m2": 2.56, "asymmetry": 0.05, "isotope": "2H", "quadrupole_coupling_size_MHz": 0.177, "highest_NQR_line_MHz": 0.135}, "H8": {"Vzz_1e21_V_per_m2": 2.65, "asymmetry": 0.03, "isotope": "2H", "quadrupole_coupling_size_MHz": 0.183, "highest_NQR_line_MHz": 0.139}, "H9": {"Vzz_1e21_V_per_m2": 2.79, "asymmetry": 0.06, "isotope": "2H", "quadrupole_coupling_size_MHz": 0.193, "highest_NQR_line_MHz": 0.148}, "H10": {"Vzz_1e21_V_per_m2": 2.78, "asymmetry": 0.05, "isotope": "2H", "quadrupole_coupling_size_MHz": 0.192, "highest_NQR_line_MHz": 0.146}, "H11": {"Vzz_1e21_V_per_m2": 2.64, "asymmetry": 0.05, "isotope": "2H", "quadrupole_coupling_size_MHz": 0.182, "highest_NQR_line_MHz": 0.139}, "H12": {"Vzz_1e21_V_per_m2": 2.88, "asymmetry": 0.06, "isotope": "2H", "quadrupole_coupling_size_MHz": 0.199, "highest_NQR_line_MHz": 0.152}, "H13": {"Vzz_1e21_V_per_m2": 2.82, "asymmetry": 0.05, "isotope": "2H", "quadrupole_coupling_size_MHz": 0.195, "highest_NQR_line_MHz": 0.149}, "O1": {"Vzz_1e21_V_per_m2": 12.2, "asymmetry": 0.12, "isotope": "17O", "quadrupole_coupling_size_MHz": 7.55, "highest_NQR_line_MHz": 2.26}, "O2": {"Vzz_1e21_V_per_m2": 11.3, "asymmetry": 0.21, "isotope": "17O", "quadrupole_coupling_size_MHz": 7.02, "highest_NQR_line_MHz": 2.09}, "O3": {"Vzz_1e21_V_per_m2": -17.4, "asymmetry": 0.09, "isotope": "17O", "quadrupole_coupling_size_MHz": 10.8, "highest_NQR_line_MHz": 3.22}, "N": {"Vzz_1e21_V_per_m2": -9.36, "asymmetry": 0.41, "Vzz_axis": "at 69° to the line to its nearest atom, an H", "isotope": "14N", "quadrupole_coupling_size_MHz": 4.62, "highest_NQR_line_MHz": 3.95}, "S1": {"Vzz_1e21_V_per_m2": 18.1, "asymmetry": 0.83, "isotope": "33S", "quadrupole_coupling_size_MHz": 30.3, "highest_NQR_line_MHz": 16.8}, "S2": {"Vzz_1e21_V_per_m2": 2.37, "asymmetry": 0.76, "isotope": "33S", "quadrupole_coupling_size_MHz": 3.98, "highest_NQR_line_MHz": 2.18}}}, "ground_state": {"method": "r²SCAN+rVV10", "program": "dft", "energy_above_hull_meV_per_atom": 234, "magnetic_order": "none"}, "notes_on_the_results": {"notes": ["By Löwdin's projections, N's p orbital along the axis of Vzz holds 1.73 electrons, and the two across it 1.24 each on average. These counts move charge from anions to cations, so they compare only between sites with like neighbours, and to about 0.03 electron. In our tests such counts followed large changes of a gradient, but not always those of about 10%.", "Where the asymmetry is near 1, Vzz's sign and axis say little.", "The remaining notes are on the crystal's structure and ground state.", "Its volume ends 7% smaller than in the measured structure from which it began. The calculation leaves out thermal and zero-point expansion."]}, "run_times": {"this_property": ["r²SCAN+rVV10 single point with electric field gradients (70 atoms, 60 k-points): 30 s on 16 vCPUs (AMD EPYC).", "r²SCAN+rVV10 single point (70 atoms, 60 k-points): 34 s on 16 vCPUs (AMD EPYC).", "Together these used 17 vCPU-minutes."]}}